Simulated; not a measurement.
{"formula": "VCrRu", "space_group": "Amm2", "property": "magnetocrystalline anisotropy and orbital moments", "method": {"name": "r²SCAN with spin–orbit coupling, in the projected form, by second variation, summed by tetrahedra", "program": "dft", "known_error": "On 20 ferromagnetic metals in our tests, given their measured structures and orders, it had the measured easy direction for 16 and the anisotropy constant within a factor of two for 10, but another order can reverse its sign. r²SCAN has no unique form for spins that can tilt. On 60 random magnets with small cells, in the DFT code but with smearing, older PAW data and coarser k-meshes, the spin–orbit part in its multicollinear form, which we trust less, differed from the projected form's by a median of 21%, and had the other sign for 6. In the projected form, second variation came within 10% of self-consistent runs for 56 of the 58 of those that had both."}, "notes": ["The anisotropy field is 2K/M, the magnetic hardness is √(K/μ₀M²), and the bound on the energy product is for a coercivity as large as that field.", "The anisotropy is for 0 K, and includes the dipolar energy. We haven't tested the orbital moments against measurements.", "The remaining notes are on the crystal's structure and ground state.", "r²SCAN puts the magnetic metals Cr, Fe and Co too low in energy beside many of their compounds, so one that has been made can seem unstable, most of all where that element is among its competing phases.", "r²SCAN can give a metal moments that are too large, or that the real one lacks, and can choose the wrong order."], "structure": {"cell": {"a": 2.959, "b": 4.218, "c": 12.681}, "sites": [["V", "2a", 0, 0, 0], ["V", "2a", 0, 0, 0.3339], ["Cr", "2a", 0, 0, 0.6564], ["Cr", "2b", 0.5, 0, 0.4992], ["Ru", "2b", 0.5, 0, 0.1722], ["Ru", "2b", 0.5, 0, 0.8354]], "relaxed_in": "r²SCAN", "starting_structure": "a calculated one from the Alexandria database"}, "values": {"anisotropy_constant_MJ_per_m3": 0.27, "anisotropy_energy_meV_per_magnetic_atom": 0.034, "easy_axis": "b", "hard_axis": "c", "direction_is_clear_of_the_k_point_error": true, "anisotropy_field_T": 2.2, "magnetic_hardness_parameter": 1.86, "bound_on_the_energy_product_kJ_per_m3": 20, "spin_magnetisation_T": 0.31, "orbital_moments_μB": {"spins along b": {"V1": -0.01, "V2": -0.008, "Cr1": -0.014, "Cr2": -0.004, "Ru1": 0.03, "Ru2": 0.021}, "spins along a": {"V1": -0.013, "V2": -0.01, "Cr1": 0.003, "Cr2": -0.003, "Ru1": 0.027, "Ru2": 0.022}}}, "ground_state": {"method": "r²SCAN", "program": "dft", "energy_above_hull_meV_per_atom": 57, "magnetic_order": "ferrimagnetic"}, "notes_on_the_results": {"notes": ["In the calculated order, spins are opposed in all of the Cr1–Cr2 pairs at 2.48 Å and in all of the Cr2–V2 pairs at 2.57 Å. An element's sites are numbered as they come in the structure. The real crystal's pattern can be another.", "Spin–orbit coupling is added to the collinear state by second variation. In r²SCAN the spin moments within atomic spheres are V1 1.16, V2 0.70, Cr1 2.47, Cr2 −1.89, Ru1 −0.24, Ru2 −0.29 μB. The magnetic atoms are taken to be those of V1, V2, Cr1 and Cr2.", "The easiest direction is b. Spins along a cost 0.0336 meV per magnetic atom more, and along c, the hardest, 0.0562. The barrier between the first two is K = 0.272 MJ/m³, to within about 0.047 from the k-points and how they are summed.", "In meV per magnetic atom, the energy along a less that along b is made of +0.0355 from spin–orbit coupling in second variation with smearing, +0.0010 from removing the smearing and −0.0029 from the dipolar fields between the atoms (without a sample's shape). Half the change in each element's spin–orbit energy is V −0.0003, Cr +0.0420, Ru −0.0075. That splits what two elements cause together equally between them, and would add up to the first part if second order were exact.", "Orbital moments are means over a site's atoms, projected on orthogonalised (Löwdin) atomic orbitals, in second variation, and positive where parallel to the atom's spin.", "The dipolar part is summed over the spin density of the run without spin–orbit coupling. It leaves out each atom's field on itself, taking an atom to be all the points that lie nearest to it. With touching spheres as the atoms, it would be −0.0028 meV per magnetic atom, in place of −0.0029.", "In its projected form, r²SCAN sees the spin density only along the direction that is being tested, so a tilt of the spins away from that direction has no exchange field.", "The finest k-mesh has 13,122 points. The directions' energies are summed on it by tetrahedra, which have no smearing but converge more slowly with the k-mesh. The density, the spin and orbital moments and the elements' shares have a Gaussian smearing of 0.1 eV. The PAW data and the cutoff, of 528 eV, are the defaults of the DFT code."]}, "run_times": {"this_property": ["r²SCAN single point (6 atoms, 486 k-points, spin-polarised): 30 s on 4 vCPUs (Intel Xeon).", "NumPy and SciPy, dipolar sum over the spin density: 3 s on 4 vCPUs (Intel Xeon).", "r²SCAN single point with force-theorem magnetic anisotropy, continued from the converged state, 2 runs (6 atoms, 486 k-points, spin-polarised): 4.5 min (3,888-point k-mesh for the non-self-consistent bands) and 9.8 min (13,122-point k-mesh for the non-self-consistent bands) on 4 vCPUs (Intel Xeon).", "Together these used 60 vCPU-minutes."]}}